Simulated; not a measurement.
{"formula": "Rb2PuF6", "space_group": "P-3m1", "property": "Bader charges", "method": {"name": "r²SCAN+U (U = 1 eV on Pu), with Bader's analysis of the density", "program": "our DFT code", "known_error": "In our tests on over 100 crystals, our DFT code's and VASP's mean charges of an element differed by 0.01 e in the median, and by about 0.3 e at most, in perchlorates, where our DFT code's match a calculation with all the electrons."}, "notes": ["A Bader charge is not an oxidation state: in a salt it's usually smaller, and in an alloy it also counts how the atoms share the space.", "Our own script averages the atoms' charges, and gives any maximum of the density on a bond between two like atoms of a non-metal or metalloid to those atoms.", "The values leave out spin–orbit coupling.", "The remaining notes are on the crystal's structure and ground state.", "With spin–orbit coupling a gap in r²SCAN+U is usually too narrow, so it needn't be nearer the real one than the gap without.", "r²SCAN+U can choose the wrong magnetic order, or give one to a crystal that really has none."], "caution": "The crystal's structure or ground state is in some doubt; see the notes after the results.", "values": {"mean_charges_e": {"Rb": 0.92, "Pu": 2.7, "F": -0.76}, "mean_basin_volumes_Å3": {"Rb": 25.5, "Pu": 16.3, "F": 16.4}}, "structure": {"cell": {"a": 6.395, "c": 4.672}, "sites": [["Rb", "2d", "1/3", "2/3", 0.2923], ["Pu", "1a", 0, 0, 0], ["F", "6i", 0.1668, 0.8332, 0.7611]], "relaxed_in": "r²SCAN+U (U = 1 eV on Pu)", "starting_structure": "a calculated one from the Open Quantum Materials Database"}, "ground_state": {"method": "r²SCAN+U", "program": "our DFT code", "energy_above_hull_meV_per_atom": 54, "magnetic_order": "ferromagnetic", "kind_of_order_is_decided_in_this_method": false}, "notes_on_the_results": {"notes": ["The remaining notes are on the crystal's structure and ground state.", "The crystal lies 54 meV per atom above another structure of this formula, one built by analogy with a form of Rb₂ThF₆, in space group P-62m.", "The ground state's moments on plutonium are the spins alone, without the orbital moments that spin–orbit coupling brings. The real moments on plutonium, and their order, may be quite different, or they may vanish.", "The magnetic order is undecided, since the lowest states are too close to rank with confidence.", "An order of the f orbitals strains the crystal by up to 0.9% and shifts atoms by up to 0.06 Å, which is averaged out in the structure that is given."]}, "run_times": {"this_property": ["Our DFT code, r²SCAN+U single point with Bader charges (9 atoms, 256 k-points, spin-polarised): 42 s on 16 vCPUs (Intel Xeon)."]}}